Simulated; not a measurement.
{"formula": "Al3CrS6", "space_group": "R3", "property": "band gap", "method": {"name": "HSE06, without phonons or spin–orbit coupling", "program": "dft", "known_error": "In our tests on 44 magnetic insulators of 3d metals, HSE06 missed the measured gap, mostly an edge of absorption, by 0.7 eV on average, and was usually too wide."}, "notes": ["Whether the gap is direct is judged in the zone of the magnetic cell, which is twice as large as the crystal's primitive cell and folds its bands.", "HSE06 can open a false gap in a magnetic chalcogenide, pnictide or intermetallic compound of V, Cr, Fe, Co or Ni that is really a metal, or make a real gap far too wide: in one of our tests three times the measured one.", "Excitations within a partly filled d shell can absorb light far below this gap.", "The remaining notes are on the crystal's structure and ground state.", "r²SCAN can choose the wrong magnetic order, or give one to a crystal that really has none."], "values": {"band_gap_eV": 2.92, "gap_type": "indirect", "least_direct_gap_eV": 2.99}, "structure": {"cell": {"a": 6.009, "c": 16.947}, "sites": [["Al", "3a", 0, 0, 0], ["Al", "3a", 0, 0, 0.1782], ["Al", "3a", 0, 0, 0.4976], ["Cr", "3a", 0, 0, 0.8225], ["S", "9b", 0.0099, 0.3216, 0.0878], ["S", "9b", 0.0208, 0.6771, 0.5778]], "relaxed_in": "r²SCAN", "starting_structure": "a calculated one from the Alexandria database"}, "ground_state": {"method": "r²SCAN", "program": "dft", "energy_above_hull_meV_per_atom": 38, "band_gap_eV": 2.26, "magnetic_order": "antiferromagnetic"}, "run_times": {"this_property": ["HSE06 single point with band energies (20 atoms, 24 k-points, bands at 6 k-points, spin-polarised): 89 s on 16 vCPUs (AMD EPYC)."]}}